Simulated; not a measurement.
{"formula": "TlPd2Se3", "space_group": "P-3m1", "property": "pair of antisites", "of": {"defect": "Pd and Tl on each other's sites", "charge": 0}, "method": {"name": "r²SCAN supercell, relaxed in a fixed cell", "program": "dft", "known_error": "It wasn't checked against measurement; in our tests larger cells changed it by up to 0.52 eV, and may change it by more where the two atoms aren't neighbours or leave their sites."}, "notes": ["Two nearby atoms of unlike elements, from among Pd and Tl, were exchanged in a supercell of 72 atoms that repeats every 11.9 Å, and all atoms were relaxed in the fixed cell.", "This functional tends to spread holes that may really be localised, with a distortion and a deep level, and no starting structure was made to localise a single one.", "Only the neutral defect was calculated, though in a crystal with a gap a charged one may cost less.", "An element's sites are numbered in the order in which the structure lists them.", "The values leave out spin–orbit coupling."], "caution": "The crystal's structure or ground state is in some doubt; see the notes after the results.", "values": {"energy_to_exchange_two_nearby_atoms_eV": 2.71}, "structure": {"cell": {"a": 7.414, "c": 5.957}, "sites": [["Tl", "2d", "1/3", "2/3", 0.3551], ["Pd", "1a", 0, 0, 0], ["Pd", "3e", 0.5, 0, 0], ["Se", "6i", 0.1694, 0.8306, 0.7853]], "relaxed_in": "r²SCAN", "starting_structure": "a calculated one from the Materials Project"}, "ground_state": {"method": "r²SCAN", "program": "dft", "energy_above_hull_meV_per_atom": 0, "magnetic_order": "none"}, "notes_on_the_results": {"notes": ["The cheapest pair that stays exchanged is Pd1–Tl (4.77 Å), whose exchange takes 2.71 eV.", "The mean distance to the atoms that were nearest to each site goes from 2.52 to 2.77 Å with Tl on Pd1's site (6 Se) and from 3.16 to 2.93 Å with Pd on Tl's site (3 Pd and 3 Se, which end at 2.68 to 3.18 Å). Those atoms are each site's nearest before the swap, and needn't be so afterwards. The distances that shorten by 0.4 Å or more, to under 3.6 Å, are 3 Pd–Se from 3.32 to 2.68 Å.", "The crystal's gap in r²SCAN is 0.22 eV, and the swap leaves 2.0 holes in the valence band or near it. Electrons or holes crowd the band of so small a cell, and an estimate of that, 0.17 eV, has been taken off the energy. Even so, the swap's energy can lie 0.5 eV from a lone one's.", "A learned potential (PET-OMat) gave DFT its first guesses, and found no other low minimum by pushing the atoms around this pair, leaving aside any in which it goes back. DFT also relaxed that pair again after a random shake of the nearby atoms, which breaks any symmetry. That gave no clearly cheaper swap. Other minima may still be lower. Also relaxed: Pd2–Tl (4.40 Å), 0.19 eV higher. Pd2–Tl (3.01 Å) doesn't count, since on relaxing one of the two atoms goes back to its own site, or to another site of its element, or a like atom takes the site that it left. Pd2–Tl (3.01 Å) went back only after a shake, which took it from 2.22 to 1.84 eV on the relaxation's k-points. But the exchange of Pd2–Tl (3.01 Å) then leaves another defect, with an atom of Pd 2.9 Å from the nearest Pd site. That takes only about 1.8 eV, on the relaxation's k-points and with no further check, so the crystal may disorder more easily than its swap suggests.", "The remaining notes are on the crystal's structure and ground state.", "Without spin–orbit coupling, a narrow gap in r²SCAN of a compound of Sb, Te, Hg or Tl can be too wide as well as too narrow."]}, "run_times": {"this_property": ["The learned potential PET-OMat, relaxations of a supercell with an antisite pair, 2 runs (72 atoms): 31 s (1 defect position) and 52 s (2 defect positions) on 16 vCPUs.", "r²SCAN relaxation in a fixed cell, 4 runs (72 atoms, 2×2×2 k-mesh): from 49 s (4 steps) to 74 s (7 steps) on 16 vCPUs (AMD EPYC), summing to 4.3 min.", "r²SCAN single point, 7 runs (72 atoms): from 66 s to 2.3 min (both of those: 2×2×2 k-mesh, spin-polarised) on 16 vCPUs, summing to 10 min.", "r²SCAN single point, 2 runs (12 atoms): 11 s (48 k-points) and 21 s (216 k-points) on 4 vCPUs (AMD EPYC).", "r²SCAN relaxation in a fixed cell, 4 runs (72 atoms, 2×2×2 k-mesh): from 1.9 min (6 steps) to 6.8 min (10 steps) on 16 vCPUs (Intel Xeon), summing to 16 min.", "r²SCAN relaxation in a fixed cell (72 atoms, 2×2×2 k-mesh, 5 steps): 5.4 min on 4 vCPUs (Intel Xeon).", "r²SCAN single point, 8 runs (72 atoms, 2×2×2 k-mesh, spin-polarised): 2.0 to 5.5 min each on 16 vCPUs (Intel Xeon), summing to 28 min.", "r²SCAN single point (72 atoms, 36 k-points): 8.4 min on 4 vCPUs (Intel Xeon).", "The learned potential PET-OMat, relaxations of a supercell with an antisite pair, after pushes and from DFT's structure (72 atoms): 91 s on 4 vCPUs (Intel Xeon).", "Together these used 17 vCPU-hours.", "Its runs, timed or not, include those on the perfect crystal."]}}